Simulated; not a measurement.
{"formula": "CaMnCuC", "space_group": "P4/nmm", "property": "orbital make-up of the electronic states", "method": {"name": "r²SCAN, with Löwdin's projections of the states", "program": "our DFT code", "known_error": "In our tests on 61 crystals, our DFT code and VASP agreed within 0.05 eV on a centre and 1 point on a share nine times in ten, but another choice of orbitals often changes a share by 10 to 60% of itself, and typically moves a centre by 0.1 eV, or by 0.3 for an early metal's d and 0.7 for a metal's p."}, "notes": ["Our DFT code projects the states on free atoms' orbitals, made orthogonal by Löwdin's method, and our own script averages over energy, so counts and shares are approximate.", "A shell's centre is the mean energy of the middle 80% of its filled states, over all its element's atoms, and its marks are the means around their 10% and 90% points. Its count includes its share of the bonds, so a formally empty shell has one too.", "Energies are from the Fermi level, and states are counted down to −12 eV, or −17 for C 2p. A shell may have gaps between its marks, so its centre is a mean and needn't be a level. Weight in a distant band can pull a mark far out, and the centre too.", "Densities of states are of both spins, and are converged to about 5%, except beside narrow peaks and in dips. Those at the Fermi level are averaged over about 0.1 eV, so beside a steep edge they take in its tail.", "The rest of the states lies in shells that aren't named, such as most elements' outer s, or in no orbital, as between the atoms. Most metals' empty p shells aren't projected on, so their neighbours' counts and shares take in part of that weight.", "The empty d shell of Ca is projected on for the shares, and not for the counts.", "The d shell of Ca is wide enough to take in part of the neighbours' states, so its weight at the Fermi level can be too high.", "The remaining notes are on the crystal's structure and ground state.", "r²SCAN can give a metal moments that are too large, or that the real one lacks, and can choose the wrong order."], "caution": "The crystal's structure or ground state is in some doubt; see the notes after the results.", "values": {"filled_shells": {"Mn 3d": {"electrons_per_atom": 5.8, "centre_eV": -2.95, "lower_mark_eV": -5.9, "upper_mark_eV": -0.9}, "Cu 3d": {"electrons_per_atom": 9.8, "centre_eV": -2.98, "lower_mark_eV": -3.9, "upper_mark_eV": -2.1}, "C 2p": {"electrons_per_atom": 3.6, "centre_eV": -4.08, "lower_mark_eV": -5.7, "upper_mark_eV": -2.0}}, "states_at_the_fermi_level_per_eV_per_atom": 0.35, "mean_states_per_eV_per_atom_in_ranges_from_the_fermi_level": {"−1.5 to 0 eV": 0.45, "−0.3 to 0 eV": 0.35, "0 to 0.3 eV": 0.38, "0 to 1.5 eV": 0.55}, "shares_at_the_fermi_level_percent": {"Mn 3d": 41, "Ca 3d": 20, "C 2p": 11, "Cu 3d": 3, "the rest": 24}, "states_at_the_fermi_level_per_eV_per_atom_of_its_element": {"Ca 3d": 0.28, "Mn 3d": 0.57, "Cu 3d": 0.045, "C 2p": 0.16}}, "structure": {"origin_choice": 2, "cell": {"a": 3.41, "c": 10.182}, "sites": [["Ca", "2c", 0.25, 0.25, 0.2531], ["Mn", "2a", 0.75, 0.25, 0], ["Cu", "2b", 0.75, 0.25, 0.5], ["C", "2c", 0.25, 0.25, 0.8982]], "relaxed_in": "r²SCAN", "starting_structure": "a calculated one from the Alexandria database"}, "ground_state": {"method": "r²SCAN", "program": "our DFT code", "energy_above_hull_meV_per_atom": 152, "magnetic_order": "ferromagnetic", "kind_of_order_is_decided_in_this_method": false}, "notes_on_the_results": {"notes": ["Within 1.5 eV of the Fermi level the density of states, per eV and atom and averaged over about 0.1 eV, is highest (0.98) at +1.35 eV. Within 1.5 eV of the Fermi level it is lowest (0.33) at −0.65 eV.", "The remaining notes are on the crystal's structure and ground state.", "The magnetic order is undecided, since the lowest states are too close to rank with confidence."]}, "run_times": {"this_property": ["Our DFT code, r²SCAN single point with density of states, 2 runs (8 atoms, 400 k-points, 2,527-point k-mesh for the density of states, spin-polarised): 53 to 56 s each on 16 vCPUs (Intel Xeon).", "Of these, the runs added for the analysis of the shells (methods run: r²SCAN) used 15 vCPU-minutes.", "Of these, the runs added for the analysis of the Fermi level (methods run: r²SCAN) used 14 vCPU-minutes.", "A calculation may also rest on runs that weren't added for it."]}}